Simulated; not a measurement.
{"formula": "V2RhIr3", "space_group": "Cmmm", "property": "plasma frequency and Fermi velocity", "method": {"name": "r²SCAN", "program": "The DFT code and BoltzTraP2 26.3.1", "known_error": "In our tests on 28 metals, its plasma frequencies missed the measured ones by 13% in the median and were mostly too high, most of all in the magnets Fe and FeSn, at 1.7 and 2.6 times the measured."}, "notes": ["BoltzTraP2 interpolated the bands from 7298 irreducible k-points. The sums over the Fermi surface are at 300 K, without spin–orbit coupling. The plasma frequency is Drude's, unscreened. All electrons are taken to have one mean free path λ, which isn't calculated. Correlations that make electrons heavier are left out.", "These are the figures of the magnetic order that is given, and can change much with that order.", "The remaining notes are on the crystal's structure and ground state.", "r²SCAN can give a metal moments that are too large, or that the real one lacks, and can choose the wrong order."], "values": {"plasma_frequency_eV": 4.47, "rms_fermi_velocity_1e5_m_per_s": 4.05, "resistivity_times_mean_free_path_1e-16_ohm_m2": 11.1, "lowest_plasma_frequency_eV": 3.84, "highest_plasma_frequency_eV": 5.01, "resistivity_times_mean_free_path_along_best_axis_1e-16_ohm_m2": 9.23, "resistivity_times_mean_free_path_along_worst_axis_1e-16_ohm_m2": 13.6, "spin_polarisation_of_current_percent": 9}, "structure": {"cell": {"a": 3.832, "b": 11.553, "c": 3.721}, "sites": [["V", "4i", 0, 0.3386, 0], ["Rh", "2a", 0, 0, 0], ["Ir", "2c", 0.5, 0, 0.5], ["Ir", "4j", 0, 0.1675, 0.5]], "relaxed_in": "r²SCAN", "starting_structure": "a calculated one from the Alexandria database"}, "ground_state": {"method": "r²SCAN", "program": "dft", "energy_above_hull_meV_per_atom": 25, "magnetic_order": "ferromagnetic"}, "notes_on_the_results": {"notes": ["The plasma frequency is 5.01 eV along a, 4.47 along c and 3.84 along b, with a root mean square of 4.47.", "The resistivity times λ is 9.23 × 10⁻¹⁶ Ω m² along a, 11.2 along c and 13.6 along b, with a harmonic mean of 11.1.", "The mean plasma frequency is 3.30 eV for the majority spin and 3.01 eV for the minority spin, which add in squares. In these sums the two spins have 0.43 and 0.21 states per eV and atom, with root-mean-square velocities of 3.64 and 4.80 × 10⁵ m/s. With one relaxation time, the current's spin polarisation is 9%, in favour of the majority spin."]}, "run_times": {"this_property": ["r²SCAN single point with band energies, 22 runs (6 atoms, 1,080 k-points, spin-polarised): from 12 s (bands at 509 k-points) to 40 s (bands at 730 k-points) on 16 vCPUs, summing to 8.7 min.", "BoltzTraP2, band interpolation and Boltzmann transport, 4 runs (6 atoms, 17 bands): from 10 s (156 irreducible k-points) to 52 s (2,621 irreducible k-points) on 4 vCPUs (Intel Xeon), summing to 89 s.", "BoltzTraP2, band interpolation and Boltzmann transport (6 atoms, 17 bands, 7,298 irreducible k-points): 3.4 min on 32 vCPUs (AMD EPYC).", "Together these used 4.2 vCPU-hours."]}}